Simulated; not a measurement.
{"formula": "Ca2Ir2Sn3", "space_group": "C2/m", "property": "Mössbauer parameters", "of": {"nucleus": "119Sn"}, "method": {"name": "r²SCAN", "program": "dft", "known_error": "In our tests its isomer shifts missed 27 measured ones by 0.12 mm/s on average, and its splittings were typically a quarter off, and too large for tin(II)."}, "notes": ["The parameters are for atoms at rest. Velocities are for the γ ray of 23.87 keV. The splitting has the sign of eQVzz, for the excited level's tabulated quadrupole moment Q of −132 mb (Stone, IAEA, INDC(NDS)-0833, 2021). A site's number counts its element's sites in the structure's order.", "The isomer shift is against CaSnO₃ or SnO₂, from the density at the nucleus by a straight line that is fitted to the measured shifts of 27 sites. How well it ranks similar crystals hasn't been tested.", "Spin–orbit coupling is left out, which can move the gradients at and beside Ir and Sn. In our tests it moved some heavy elements' by next to nothing, and Bi's in Bi₂Se₃ by over half.", "Where the asymmetry is near 1, the signs and Vzz's axis say little."], "structure": {"cell": {"a": 10.737, "b": 4.322, "c": 7.488, "beta": 115.5}, "sites": [["Ca", "4i", 0.3487, 0, 0.2105], ["Ir", "4i", 0.3714, 0, 0.7874], ["Sn", "2a", 0, 0, 0], ["Sn", "4i", 0.1323, 0, 0.4531]], "relaxed_in": "r²SCAN", "starting_structure": "a calculated one from the Alexandria database"}, "values": {"sites": {"Sn1": {"isomer_shift_mm_per_s": 1.62, "quadrupole_splitting_mm_per_s": 2.21, "Vzz_1e21_V_per_m2": 23.2, "asymmetry": 0.97}, "Sn2": {"isomer_shift_mm_per_s": 1.81, "quadrupole_splitting_mm_per_s": -1.16, "Vzz_1e21_V_per_m2": 13.5, "asymmetry": 0.48, "Vzz_axis": "at 67° to its shortest bond (to Ir)"}}, "mean_isomer_shift_mm_per_s": 1.74}, "ground_state": {"method": "r²SCAN", "program": "dft", "energy_above_hull_meV_per_atom": 58, "magnetic_order": "none"}, "notes_on_the_results": {"notes": ["At Sn1 the asymmetry is so near 1 that the quadrupole splitting and Vzz have no sign.", "By Löwdin's projections, Sn1's valence shell holds 1.36 s and 2.91 p electrons, of which the p orbital along the axis of Vzz holds 0.83 electrons, and the two across it 1.04 each on average; Sn2's valence shell holds 1.40 s and 2.80 p electrons, of which the p orbital along the axis of Vzz holds 0.85 electrons, and the two across it 0.98 each on average. These counts move charge from anions to cations, so they compare only between sites with like neighbours, and to about 0.03 electron. In our tests such counts followed large changes of a gradient, but not always those of about 10%. In a few test crystals an s electron was worth about +3.6 mm/s of shift, and a p electron −0.4."]}, "run_times": {"this_property": ["r²SCAN single point with electric field gradients, 2 runs (7 atoms): 18 s (1,344 k-points) and 45 s (2,673 k-points) on 16 vCPUs (Intel Xeon).", "r²SCAN single point (7 atoms, 525 k-points): 37 s on 4 vCPUs (Intel Xeon).", "Together these used 19 vCPU-minutes."]}}